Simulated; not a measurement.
{"formula": "Rb3Ni2Cl8", "space_group": "C2", "property": "electric field gradients and quadrupole couplings", "method": {"name": "r²SCAN+U+rVV10 (U = 2.4 eV on Ni)", "program": "our DFT code", "known_error": "In our tests on 74 crystals, none a known magnet or with a U, 83 quadrupole couplings lay typically 10% from the measured ones, but small ones can be far off, and in four salts with nearly degenerate d orbitals Fe's Mössbauer splittings were mostly 1.6 to 3 times too large."}, "notes": ["The gradients are for atoms at rest. Vzz is the tensor's principal value of largest size. A coupling is the size of eQVzz/h, for the isotope's tabulated quadrupole moment Q (Stone, IAEA, INDC(NDS)-0833, 2021). A site's number counts its element's sites in the structure's order.", "The gradient at Ni is less sure than the known error says. In our repeats of gradients over 0.3 × 10²¹ V/m² that passed our other checks, our DFT code's and VASP's sizes differed by over a quarter at 17 of 48 sites of Ni and 12 of 44 of Ir, against 4% of all others.", "The gradients are those of the magnetic state, whose order, uneven filling of the orbitals or slight distortion can give a site a gradient or an asymmetry that the structure's symmetry forbids. Where it makes a site's atoms differ, the largest is given. An NQR line leaves out the hyperfine field of that order, which would split it.", "The remaining notes are on the crystal's structure and ground state.", "r²SCAN+U+rVV10 can choose the wrong magnetic order, or give one to a crystal that really has none.", "With a U, an order of the d orbitals can distort a crystal far more than it really does."], "caution": "Some of these results are doubtful; see the notes after them.", "values": {"sites": {"Rb1": {"Vzz_1e21_V_per_m2": -3.01, "asymmetry": 0.0, "isotope": "87Rb", "quadrupole_coupling_size_MHz": 9.72, "highest_NQR_line_MHz": 4.86}, "Rb2": {"Vzz_1e21_V_per_m2": 1.51, "asymmetry": 0.67, "isotope": "87Rb", "quadrupole_coupling_size_MHz": 4.88, "highest_NQR_line_MHz": 2.62}, "Ni": {"Vzz_1e21_V_per_m2": -3.57, "asymmetry": 0.34, "isotope": "61Ni", "quadrupole_coupling_size_MHz": 14.0, "highest_NQR_line_MHz": 7.12}, "Cl1": {"Vzz_1e21_V_per_m2": 11.1, "asymmetry": 0.34, "Vzz_axis": "towards a neighbouring Ni", "isotope": "35Cl", "quadrupole_coupling_size_MHz": 21.8, "highest_NQR_line_MHz": 11.1}, "Cl2": {"Vzz_1e21_V_per_m2": 12.7, "asymmetry": 0.15, "Vzz_axis": "towards a neighbouring Ni", "isotope": "35Cl", "quadrupole_coupling_size_MHz": 25.1, "highest_NQR_line_MHz": 12.6}, "Cl3": {"Vzz_1e21_V_per_m2": 11.5, "asymmetry": 0.2, "Vzz_axis": "towards a neighbouring Ni", "isotope": "35Cl", "quadrupole_coupling_size_MHz": 22.8, "highest_NQR_line_MHz": 11.5}, "Cl4": {"Vzz_1e21_V_per_m2": 10.8, "asymmetry": 0.5, "Vzz_axis": "towards a neighbouring Ni", "isotope": "35Cl", "quadrupole_coupling_size_MHz": 21.2, "highest_NQR_line_MHz": 11.1}}}, "structure": {"cell": {"a": 11.893, "b": 7.05, "c": 9.732, "beta": 114.5}, "sites": [["Rb", "2a", 0, 0, 0], ["Rb", "4c", 0.2051, 0.0437, 0.624], ["Ni", "4c", 0.0948, 0.5463, 0.7793], ["Cl", "4c", 0.0218, 0.7988, 0.3187], ["Cl", "4c", 0.0271, 0.2944, 0.2861], ["Cl", "4c", 0.1935, 0.6194, 0.0206], ["Cl", "4c", 0.2309, 0.5402, 0.6806]], "relaxed_in": "r²SCAN+U+rVV10 (U = 2.4 eV on Ni)", "starting_structure": "a calculated one from the Alexandria database"}, "ground_state": {"method": "r²SCAN+U+rVV10", "program": "our DFT code", "energy_above_hull_meV_per_atom": 130, "magnetic_order": "antiferromagnetic", "kind_of_order_is_decided_in_this_method": false}, "notes_on_the_results": {"notes": ["By Löwdin's projections, Cl1's p orbital along the axis of Vzz holds 1.76 electrons, and the two across it 1.94 each on average; Cl2's p orbital along the axis of Vzz holds 1.72 electrons, and the two across it 1.94 each on average; Cl3's p orbital along the axis of Vzz holds 1.75 electrons, and the two across it 1.94 each on average. These counts move charge from anions to cations, so they compare only between sites with like neighbours, and to about 0.03 electron. In our tests such counts followed large changes of a gradient, but not always those of about 10%.", "At Rb1, Rb2 and Ni, a coarser mesh of k-points may change the gradient by up to a quarter, or by 0.04 × 10²¹ V/m² where it is small.", "The remaining notes are on the crystal's structure and ground state.", "The crystal's relaxation began in space group R-3m with 13 atoms in the primitive cell, and didn't keep that symmetry.", "The magnetic order is undecided, since the lowest states are too close to rank with confidence.", "The electrons with a U may settle in several states, and this is the lowest that a search found in this cell.", "The ground state's Fermi level lies about 0.3 eV below a gap of about 1.7 eV, with 2 holes between them for every 26 atoms.", "The crystal comes out as a metal with its U, which suits insulators: a U favours moments, and an order of charges or orbitals that would open a gap can be missed."]}, "run_times": {"this_property": ["Our DFT code, r²SCAN+U+rVV10 single point with electric field gradients, 2 runs (26 atoms, spin-polarised): 3.7 min (72 k-points) and 8.4 min (144 k-points) on 16 vCPUs (Intel Xeon).", "Our DFT code, r²SCAN+U+rVV10 single point (26 atoms, 144 k-points, spin-polarised): 5.0 min on 16 vCPUs (Intel Xeon).", "Together these used 4.5 vCPU-hours."]}}